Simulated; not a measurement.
{"film": "amorphous Si₄O₅N₂", "guest": "Ta", "method": "Plane-wave PAW DFT in our DFT code, at Γ, in fixed periodic cells with one added atom of the guest. Many starts were proposed by a learned potential, and r²SCAN found every structure here, with a cutoff of 330 eV, coarse grids and a held total spin. Energies are single points at those structures, with a free spin and the program's search for lower electronic states, in r²SCAN, r²SCAN+rVV10 and PBEsol at 570 eV, and in HSE06 and DD-PBE0 at 510 eV. (The cutoffs are smooth, and the program's warnings quote their upper ends, 10% higher.) Another method may prefer another site, spin or path than r²SCAN's. DD-PBE0 is PBE0 with 1/ε∞ of exact exchange, here 0.39. A full shell with a wide gap was tested for a magnetic state only in r²SCAN. There is no spin–orbit coupling, and no thermal or zero-point term. A cell's highest filled and lowest empty Kohn–Sham levels are given where they lie at the guest, shifted for its images, which can put them outside the gap.", "cells": "The film is modelled by 6 periodic cells, with no surface, which were chosen from 32 for a low energy, a wide gap and few dangling bonds. First learned NEP potentials quenched them from the melt at a median rate of about 4 K/ps and a chosen density, with springs against gas molecules, and the learned PET-MAD-S 1.6 annealed those. r²SCAN, in an earlier build of our DFT code, then aged each by keeping whichever of over 100 local disturbances lowered it, and r²SCAN+rVV10 relaxed it to zero stress. This record uses 2 of them.", "check_against_measurements": "We found no measured energy of solution or charge level to check these against. Ten ions' bonds in silica, two silicate glasses and As₂Se₃ were a mean of 3.7% from those in X-ray absorption, and mostly too long, which missed our mark of 3%. The measured ions have compensating charges nearby, which these lack, and six are in a glass of another composition.", "known_errors": "Cells scatter by a median 0.14 eV, and in 10 trials another seed's first search moved the stablest energy by a mean of 0.15 eV (each about 6% of a typical one), and at worst by 0.65 eV. In cells four times as large, 9 energies at charge +1 moved by a mean of 0.02 eV (about 1%), 16 at +2 by 0.10 eV (2%), and 10 at higher charges by 0.25 eV (5%), and at worst by 0.53 eV. About a tenth of charged sites have a potential that is centred away from the guest, and can be further off. VASP's r²SCAN, at the same structures, differed from 21 energies of solution by a mean of 0.04 eV (1.5%). A search twice as hard found a site over 0.1 eV lower for 16 of 81 charges, and ended that much higher for 3. Real films have rarer and deeper sites, and other defects, than a few small cells do, and their density may differ.", "film_alone": {"atoms_in_a_cell": {"N": 20, "O": 50, "Si": 40}, "density_g_per_cm3": 2.5, "r²SCAN_permittivity_at_Γ_as_a_median_of_three_cells": {"static": 4.71, "optical": 2.55}, "gap_at_Γ_eV": {"r²SCAN": 4.7, "r²SCAN+rVV10": 4.6, "PBEsol": 4.09, "HSE06": 5.65, "DD-PBE0": 7.7}}, "definitions": "An energy of solution is that of moving one atom from its own crystal (bcc Ta, relaxed in each semilocal method on a dense mesh), or from the vacuum, to the lowest site found in a cell. Any electrons go to or from the middle of that method's gap. A real contact sets another Fermi level, and each eV higher adds the charge × 1 eV, so a negative energy needn't mean that the metal dissolves. A charge is the whole cell's, and needn't be the guest's oxidation state. Its images are corrected by Kumagai and Oba's scheme. Charges from 0 to +3 were tried. A learned potential relaxed over 100 starts in a cell, in its voids and its bonds, and at each charge r²SCAN relaxed the lowest few and some others. The guest replaces no atom, so a slow reaction with the film could end lower. A charge has values only if r²SCAN leaves no loose electron, hole or spin in the film in at least half of the cells, though the film's own bonds may take up or give a pair of electrons. A level under 0 or over the gap lies in a band. Two of the film's atoms count as bonded up to 0.33 Å over their covalent radii's sum, unless both are Si, Ge, B or P and they share two or more N, O or C neighbours. A bond is listed as broken or made only if their distance also changes by over 0.5 Å, and a metal's contacts with metals, Si or Ge aren't listed.", "stablest_charge_at_mid-gap": {"r²SCAN": "0", "r²SCAN+rVV10": "0", "PBEsol": "+1", "HSE06": "+1", "DD-PBE0": "+1"}, "its_mean_energy_of_solution_eV": {"from_its_crystal": {"r²SCAN": 2.14, "r²SCAN+rVV10": 2.06, "PBEsol": 2.31}, "from_the_free_atom": {"r²SCAN": -5.78, "r²SCAN+rVV10": -6.24, "PBEsol": -6.62, "HSE06": -5.24, "DD-PBE0": -5.07}}, "references'_moments_μB": {"the_free_atom": 3.0}, "mean_charge_levels_over_the_valence_edge_eV": {"r²SCAN": {"+3/+2": 0.76, "+2/+1": 0.91, "+1/0": 2.17}, "r²SCAN+rVV10": {"+3/+2": 0.77, "+2/+1": 0.92, "+1/0": 2.16}, "PBEsol": {"+3/+1": 0.59, "+1/0": 2.07}, "HSE06": {"+3/+2": 1.37, "+2/+1": 1.64, "+1/0": 2.89}, "DD-PBE0": {"+3/+2": 2.36, "+2/+1": 2.97, "+1/0": 4.03}}, "methods_agree_on": {"the_stablest_charge": false, "the_sign_from_its_crystal": true, "the_sign_from_the_free_atom": true}, "by_charge": {"0": {"mean_from_its_crystal_eV": {"r²SCAN": 2.14, "r²SCAN+rVV10": 2.06, "PBEsol": 2.34}, "mean_from_the_free_atom_eV": {"r²SCAN": -5.78, "r²SCAN+rVV10": -6.24, "PBEsol": -6.6, "HSE06": -5.16, "DD-PBE0": -4.89}, "r²SCAN_lowest_sites": {"cell 1": {"from_its_crystal_eV": 3.05, "film's_bonds_changed": {"broken": {"Si–N": 2, "Si–O": 2}, "made": {"Si–N": 1}}, "neighbours_Å": "O 1.88, O 2.08, O 2.12, N 2.18, Si 2.36", "guest's_Bader_charge_e": 1.94, "cell's_moment_μB": 1.0, "guest's_Hirshfeld_moment_μB": 0.47, "highest_filled_level": {"over_the_film's_valence_edge_eV": 2.53, "share_on_the_guest": 0.36}, "lowest_empty_level": {"over_the_film's_valence_edge_eV": 3.78, "share_on_the_guest": 0.37}, "atoms_within_3.6_Å_of_the_guest_xyz": "O 0.23 -1.50 -1.11; O 0.63 1.31 -1.49; O 1.27 1.13 1.25; N 0.04 -0.86 2.00; Si -2.30 0.33 0.42; Si -0.93 1.69 -1.52; Si 1.39 -0.05 2.51; N -2.55 -1.34 1.07; Si -1.54 -1.26 2.53; O 3.27 -0.22 -0.41; Si -0.41 -2.72 -1.92; Si 2.11 2.50 0.88; O -1.22 3.19 -0.94"}, "cell 2": {"from_its_crystal_eV": 1.23, "film's_bonds_changed": {"broken": {"Si–N": 3, "Si–O": 1}, "made": {"Si–Si": 1}}, "neighbours_Å": "O 1.88, N 1.98, N 2.02, N 2.15, O 2.27", "cell's_moment_μB": 1.0, "guest's_Hirshfeld_moment_μB": 0.23, "highest_filled_level": {"over_the_film's_valence_edge_eV": 1.66, "share_on_the_guest": 0.18}, "lowest_empty_level": {"over_the_film's_valence_edge_eV": 2.76, "share_on_the_guest": 0.34}, "atoms_within_3.6_Å_of_the_guest_xyz": "O -0.69 -0.21 1.74; N 0.60 1.85 -0.42; N -0.16 -1.05 -1.72; N -2.02 0.37 -0.64; O 1.14 -1.74 0.92; Si 2.16 1.22 0.16; Si -1.76 -0.37 -2.15; Si -1.74 0.47 2.70; Si 1.19 -1.92 -2.34; Si 0.46 3.04 -1.59; Si -3.39 0.97 0.21"}}}, "+1": {"mean_from_its_crystal_eV": {"r²SCAN": 2.32, "r²SCAN+rVV10": 2.2, "PBEsol": 2.31}, "mean_from_the_free_atom_eV": {"r²SCAN": -5.6, "r²SCAN+rVV10": -6.1, "PBEsol": -6.62, "HSE06": -5.24, "DD-PBE0": -5.07}, "r²SCAN_lowest_sites": {"cell 1": {"from_its_crystal_eV": 2.8, "charge_correction_in_that_eV": 0.4, "film's_bonds_changed": {"broken": {"Si–N": 2, "Si–O": 2}, "made": {"Si–N": 1}}, "neighbours_Å": "O 1.86, O 2.02, N 2.08, O 2.11, Si 2.42, N 2.44", "guest's_Bader_charge_e": 2.35, "cell's_moment_μB": 0, "highest_filled_level": {"over_the_film's_valence_edge_eV": 0.72, "share_on_the_guest": 0.18}, "lowest_empty_level": {"over_the_film's_valence_edge_eV": 2.78, "share_on_the_guest": 0.47}, "atoms_within_3.6_Å_of_the_guest_xyz": "O 0.29 -1.43 -1.15; O 0.60 1.30 -1.42; N 0.23 -0.72 1.94; O 1.39 1.20 1.04; Si -2.26 0.77 0.41; N -2.08 -1.03 0.72; Si -0.91 1.80 -1.62; Si 1.59 0.13 2.38; Si -1.37 -1.05 2.40; Si -0.28 -2.59 -2.13; O 3.39 -0.06 -0.62; Si 2.19 2.62 0.68"}, "cell 2": {"from_its_crystal_eV": 1.84, "charge_correction_in_that_eV": 0.34, "film's_bonds_changed": {"broken": {"Si–N": 3, "Si–O": 1}, "made": {"Si–Si": 1}}, "neighbours_Å": "O 1.87, N 1.99, N 2.04, N 2.05, O 2.25", "guest's_Bader_charge_e": 2.66, "cell's_moment_μB": 0, "lowest_empty_level": {"over_the_film's_valence_edge_eV": 1.71, "share_on_the_guest": 0.18}, "atoms_within_3.6_Å_of_the_guest_xyz": "O -0.74 -0.38 1.68; N -0.06 -1.00 -1.71; N 0.79 1.82 -0.47; N -1.90 0.46 -0.63; O 1.32 -1.61 0.85; Si 1.86 1.55 0.82; Si -1.67 -0.30 -2.17; Si -1.59 0.49 2.70; Si 1.34 -1.84 -2.35; Si -3.29 1.06 0.26; Si 0.63 3.08 -1.64"}}}, "+2": {"mean_from_its_crystal_eV": {"r²SCAN": 3.76, "r²SCAN+rVV10": 3.58, "PBEsol": 3.96}, "mean_from_the_free_atom_eV": {"r²SCAN": -4.16, "r²SCAN+rVV10": -4.72, "PBEsol": -4.97, "HSE06": -4.06, "DD-PBE0": -4.18}, "r²SCAN_lowest_sites": {"cell 1": {"from_its_crystal_eV": 3.96, "charge_correction_in_that_eV": 1.13, "film's_bonds_changed": {"broken": {"Si–N": 2, "Si–O": 2}, "made": {"Si–N": 1, "Si–O": 1}}, "neighbours_Å": "O 1.83, O 1.85, N 2.06, N 2.19", "guest's_Bader_charge_e": 2.42, "cell's_moment_μB": 1.0, "guest's_Hirshfeld_moment_μB": 0.8, "highest_filled_level": {"over_the_film's_valence_edge_eV": 0.94, "share_on_the_guest": 0.65}, "lowest_empty_level": {"over_the_film's_valence_edge_eV": 2.19, "share_on_the_guest": 0.26}, "atoms_within_3.6_Å_of_the_guest_xyz": "O 0.63 0.10 -1.72; O 1.20 0.79 1.16; N -1.25 -1.59 0.37; N -1.89 1.01 0.44; Si -2.61 -0.62 0.14; Si 2.19 2.06 0.83; O 1.73 2.79 -0.53; Si 0.60 -0.41 -3.26; O -1.22 2.72 -1.55; Si -1.59 1.92 2.30; Si -2.47 2.35 -0.60; Si -1.24 -3.16 1.13; N -3.15 -0.80 -1.54"}, "cell 2": {"from_its_crystal_eV": 3.56, "charge_correction_in_that_eV": 1.34, "film's_bonds_changed": {"broken": {"Si–N": 1, "Si–O": 1}}, "neighbours_Å": "O 1.89, N 1.99, O 2.31, O 2.42, Si 2.60", "guest's_Bader_charge_e": 2.04, "cell's_moment_μB": 1.0, "guest's_Hirshfeld_moment_μB": 0.8, "highest_filled_level": {"over_the_film's_valence_edge_eV": -0.03, "share_on_the_guest": 0.67}, "lowest_empty_level": {"over_the_film's_valence_edge_eV": 1.12, "share_on_the_guest": 0.62}, "atoms_within_3.6_Å_of_the_guest_xyz": "O -0.61 -1.32 1.20; N -1.80 0.69 -0.52; O 1.61 -1.53 -0.63; O 1.94 -0.36 1.41; Si 0.70 2.28 1.02; Si -3.12 -0.49 -0.41; N -0.04 -1.60 -2.76; Si 2.85 -1.46 0.54; O -0.54 2.27 -2.29; Si -2.01 2.03 -1.62; O 1.24 1.89 2.50; Si 1.59 -1.96 -2.26; Si -0.36 -2.48 2.30; O 1.86 2.94 0.11; O -3.25 -1.00 1.13; Si 2.22 0.65 2.75"}}}, "+3": {"mean_from_its_crystal_eV": {"r²SCAN": 5.35, "r²SCAN+rVV10": 5.12, "PBEsol": 5.22}, "mean_from_the_free_atom_eV": {"r²SCAN": -2.57, "r²SCAN+rVV10": -3.18, "PBEsol": -3.71, "HSE06": -2.61, "DD-PBE0": -2.69}, "r²SCAN_lowest_sites": {"cell 1": {"from_its_crystal_eV": 4.85, "charge_correction_in_that_eV": 2.7, "film's_bonds_changed": {"broken": {"Si–N": 3, "Si–O": 2}, "made": {"Si–N": 1, "Si–O": 2}}, "neighbours_Å": "O 1.86, O 1.90, N 1.91, N 2.00, O 2.37", "guest's_Bader_charge_e": 2.83, "cell's_moment_μB": 0, "atoms_within_3.6_Å_of_the_guest_xyz": "O -0.90 -1.63 -0.13; O 0.30 0.02 1.87; N 1.85 -0.11 -0.46; N -0.39 1.94 -0.29; O -1.11 0.32 -2.07; O -2.19 -0.60 1.84; Si -1.02 2.00 -1.89; Si -1.05 0.07 2.79; O 0.87 -2.15 -2.00; Si 2.28 -1.65 -1.29; Si 2.72 1.50 -0.75; Si 0.49 3.33 0.26; Si -2.03 -2.65 -0.76"}, "cell 2": {"from_its_crystal_eV": 5.84, "charge_correction_in_that_eV": 3.03, "film's_bonds_changed": {"broken": {"Si–N": 1, "Si–O": 1}}, "neighbours_Å": "O 1.81, N 1.97, O 2.21, O 2.38, Si 2.66, N 3.00", "guest's_Bader_charge_e": 2.29, "cell's_moment_μB": 0, "lowest_empty_level": {"over_the_film's_valence_edge_eV": -0.35, "share_on_the_guest": 0.66}, "atoms_within_3.6_Å_of_the_guest_xyz": "O -0.61 -1.06 1.33; N -1.76 0.71 -0.54; O 1.57 -1.42 -0.61; O 1.91 -0.25 1.40; Si 0.63 2.36 1.07; N -0.08 -1.41 -2.65; Si 2.85 -1.36 0.56; Si -3.17 -0.41 -0.42; O -0.55 2.33 -2.29; Si 1.57 -1.86 -2.26; Si -2.01 2.10 -1.62; O 1.74 2.87 0.04; Si -0.39 -2.36 2.37; O 1.19 1.94 2.53; O -3.25 -0.92 1.13"}}}}, "doubts": ["Some of these results are doubtful; see the notes after them."], "notes_on_the_results": {"doubts": ["No lower charge than the stablest was tried.", "At charge +1 in cell 2, the charge may only just stay at the guest, as it didn't in the search's first look, which can have been at another site."]}, "run_times": ["the guest's starting places, by geometry alone, 2 runs: 7 to 9 s each on 4 vCPUs (AMD EPYC 9755).", "relaxations with a learned potential, and not DFT, 16 runs (111 atoms): 3 to 27 s each on one shared H100.", "relaxations at each charge, in r²SCAN at the searches' cutoff, in our DFT code, 2 runs (111 atoms): 187 to 224 s each on one H100.", "single points in r²SCAN, then r²SCAN+rVV10, then PBEsol, with the search for lower states, in our DFT code, 10 runs (110 to 111 atoms): 59 to 309 s each on 8 vCPUs (AMD EPYC, AMD EPYC 9755).", "single points in HSE06, then DD-PBE0, with the search for lower states, in our DFT code, 2 runs (110 atoms): 13 s each on one H200.", "single points in HSE06, then DD-PBE0, with the search for lower states, in our DFT code, 8 runs (111 atoms): 32 to 51 s each on one H100.", "relaxations of the film with the guest taken out, in r²SCAN at the searches' cutoff, in our DFT code, 2 runs (110 atoms): 432 to 576 s each on 4 vCPUs (AMD EPYC 9755).", "single points in r²SCAN, with the search for lower states, in our DFT code (110 atoms): 230 s on 8 vCPUs (AMD EPYC 9755).", "relaxations at each charge, in r²SCAN at the searches' cutoff, in our DFT code (111 atoms): 1,212 s on 4 vCPUs (AMD EPYC 9755).", "the free atom in r²SCAN, in our DFT code (1 atoms): 185 s on 8 vCPUs (Intel Xeon).", "the free atom in r²SCAN+rVV10, in our DFT code (1 atoms): 312 s on 8 vCPUs (Intel Xeon).", "the free atom in PBEsol, in our DFT code (1 atoms): 91 s on 8 vCPUs (AMD EPYC).", "the free atom in HSE06, in our DFT code (1 atoms): 146 s on 8 vCPUs (AMD EPYC).", "the free atom in DD-PBE0, in our DFT code (1 atoms): 407 s on 8 vCPUs (AMD EPYC 9755).", "the guest's own crystal, relaxed in r²SCAN, in our DFT code (1 atoms): 25 s on 8 vCPUs (Intel Xeon).", "the guest's own crystal, relaxed in r²SCAN+rVV10, in our DFT code (1 atoms): 25 s on 8 vCPUs (Intel Xeon).", "the guest's own crystal, relaxed in PBEsol, in our DFT code (1 atoms): 19 s on 8 vCPUs (AMD EPYC)."]}